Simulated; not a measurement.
{"formula": "Rb2Ga2Sb2O7", "space_group": "P-3m1", "property": "Mössbauer parameters", "of": {"nucleus": "121Sb"}, "method": {"name": "r²SCAN", "program": "dft", "known_error": "In our tests its isomer shifts missed 16 measured ones by 0.5 mm/s on average, and its quadrupole couplings missed 83 measured ones of various elements, three of them Sb's, by 10% in the median."}, "notes": ["The parameters are for atoms at rest. Velocities are for the γ ray of 37.13 keV. The coupling is eQVzz, for the ground level's tabulated quadrupole moment Q of −543 mb (Stone, IAEA, INDC(NDS)-0833, 2021).", "The isomer shift is against InSb, from the density at the nucleus by a straight line that is fitted to the measured shifts of 16 sites. In our tests that line put InSb itself at +0.47 mm/s, and not at zero. How well it ranks similar crystals hasn't been tested.", "Spin–orbit coupling is left out, which can move the gradients at and beside Sb. In our tests it moved some heavy elements' by next to nothing, and Bi's in Bi₂Se₃ by over half.", "The remaining notes are on the crystal's structure and ground state.", "The gap in r²SCAN is typically 20 to 30% too narrow, by our tests."], "structure": {"cell": {"a": 5.776, "c": 8.576}, "sites": [["Rb", "2d", "1/3", "2/3", 0.4073], ["Ga", "2c", 0, 0, 0.2081], ["Sb", "2d", "1/3", "2/3", 0.8403], ["O", "1a", 0, 0, 0], ["O", "6i", 0.1718, 0.8282, 0.7121]], "relaxed_in": "r²SCAN", "starting_structure": "a calculated one, made by putting other elements into a structure from the Materials Project or the Crystallography Open Database and relaxing it with the learned potential PET-OMat"}, "values": {"sites": {"Sb": {"isomer_shift_mm_per_s": -1.08, "quadrupole_coupling_mm_per_s": 14.63, "Vzz_1e21_V_per_m2": -33.4, "asymmetry": 0, "Vzz_axis": "along c"}}}, "ground_state": {"method": "r²SCAN", "program": "dft", "energy_above_hull_meV_per_atom": 0, "magnetic_order": "none"}, "notes_on_the_results": {"notes": ["By Löwdin's projections, Sb's valence shell holds 1.58 s and 2.00 p electrons, of which the p orbital along the axis of Vzz holds 0.92 electrons, and the two across it 0.54 each on average. These counts move charge from anions to cations, so they compare only between sites with like neighbours, and to about 0.03 electron. In our tests such counts followed large changes of a gradient, but not always those of about 10%. In a few test crystals an s electron was worth about −19 mm/s of shift, and a p electron +1."]}, "run_times": {"this_property": ["r²SCAN single point with electric field gradients (13 atoms, 240 k-points): 12 s on 4 vCPUs (Intel Xeon).", "r²SCAN single point (13 atoms, 240 k-points): 16 s on 4 vCPUs (Intel Xeon).", "Together these used 1.9 vCPU-minutes."]}}